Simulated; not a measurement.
{"material": "amorphous SiO₂/largely crystalline HfO₂ with an oxide layer of 50% Ge and 50% Nb", "family": "dipole layers between amorphous silica and largely crystalline hafnia", "design": {"dopant": "Nb", "codopant": "Ge", "share": 50}, "added_cations_1e14_per_cm2": {"Ge": 3.63, "Nb": 3.63}, "method": "Learned potentials made this structure. NEP89 quenched the two films, and PET-MAD relaxed them, and then, with every mass set to 25 u, melted the middle of the stack at 5000 K, held it at 3200 K for 4.5 ps, cooled it to 1400 K in 9 ps and then to 100 K, and relaxed it. r²SCAN at 500 eV (PAW, Γ point, dipole correction) then relaxed it for up to 12 steps, towards 0.12 eV/Å. Atoms tagged 0 stayed where the potentials put them, and those tagged 2 moved as one body. The undoped stacks' and crystalline oxides' values were calculated beforehand in the DFT code, with the same PAW files. A threshold shift is the vacuum step of a blank, which is the same stack with a layer of HfO₂, less this stack's.", "check_against_measurements": "This method missed its check: for six elements, differences between mean shifts were 0.32 V off, where 0.25 was allowed and predicting no change gives 0.44. That supports a large change's direction, and not its size. The other quantities are unchecked. No measured shift was compared for Ge. No measured shift was compared for Nb.", "limits": "There is no silicon channel, gate metal or fixed charge, and the layer was put at the interface by hand. The potentials have no explicit long-range electrostatics. PET-MAD's energies favour large dipoles more than r²SCAN's do, so it probably exaggerates differences between layers. The slab's free faces can set its gap. The melt's height is fixed by an assumed volume for each oxide, which the added thickness mostly repeats.", "note": "This is one small glass. Its step scatters from glass to glass by 0.6 to 1.2 V, depending on the layer, so only the mean of many is a prediction. A state's shares are as the DFT code divides it among the atoms, and another division would give other shares.", "zero_of_the_shifts": "The blank only adds HfO₂ to HfO₂, which should shift nothing, yet its vacuum step lies 0.26 ± 0.05 V from that of the stack with no layer, for an unknown cause. So the zero of these shifts is unsure by about that much, and those from the blank were mostly more negative than the measured ones. This layer's mean shift is negative from the blank and positive from the stack with no layer, so the calculation doesn't show which way it moves a threshold.", "threshold_shift_of_all_cells_V": {"mean": -0.135, "standard_error": 0.064, "cells": 125, "mean_from_the_stack_with_no_layer": 0.124}, "r2SCAN": {"vacuum_step_hafnia_less_silica_eV": -0.6, "slab_gap_eV": 3.666, "highest_filled_state_shares": {"O": 0.95, "Si": 0.0, "Hf": 0.05, "Nb": 0.0, "Ge": 0.0}, "lowest_empty_state_shares": {"O": 0.32, "Si": 0.01, "Hf": 0.07, "Nb": 0.6, "Ge": 0.0}, "threshold_shift_V": -1.027, "largest_force_left_eV_per_angstrom": 0.081, "dopants": {"Ge": {"effective_coordination_number": 4.17, "oxygen_bond_angstrom": 1.758, "share_of_its_oxygens_on_Si": 0.5, "share_of_its_oxygens_on_Hf": 0.38}, "Nb": {"effective_coordination_number": 4.6, "oxygen_bond_angstrom": 1.898, "share_of_its_oxygens_on_Si": 0.11, "share_of_its_oxygens_on_Hf": 0.74}}, "Si_O_Si_bridges": 38, "oxygens_on_one_Si": 20, "O_O_bonds": 0}, "structure_from_the_learned_potentials": {"cell_angstrom": [10.5, 10.5, 30.0], "elements": "O O O Si O Si Si Si O O O O O O Si O Si Si O O O O O O Si O Si O O Si Si Si O Si O O O Si Si O O O O O O O O Si O O O Si O Si O O O O O O Si O Si O Si O Si O Si O Si O O O O O O O Hf O O O O O O Hf Hf Hf O Hf O Hf O O Hf O O O O O O O O O O Hf O O Hf O O O O Hf O Hf Hf O O O O Hf O Hf O O Hf O O O Hf Hf O O Hf Hf Hf Hf O Hf Hf O O Hf Nb O Ge Nb O O Ge O O Ge O O O Nb O O O Nb O O O O O Ge O O", "tags": "10100011111111100111100011000101010111110011101110101110000000100111000011211211212212221111122212121121122211221111222221211221111121222221222111111111111111111111111111", "positions_angstrom": [[5.753, 7.525, 11.891], [4.009, 0.845, 6.014], [5.945, 0.975, 14.191], [4.506, 9.771, 6.129], [3.148, 3.468, 6.482], [2.521, 4.906, 7.078], [3.237, 4.9, 10.02], [9.246, 2.947, 9.515], [7.093, 0.065, 12.026], [9.755, 5.679, 11.142], [10.219, 3.018, 12.927], [1.759, 1.592, 12.35], [1.793, 5.351, 10.533], [2.174, 9.163, 12.307], [7.386, 0.99, 14.931], [4.399, 2.02, 8.374], [7.486, 9.611, 6.321], [4.035, 1.992, 9.922], [10.233, 9.616, 16.343], [4.455, 0.047, 12.39], [5.415, 1.822, 10.774], [7.993, 0.663, 6.179], [10.472, 0.589, 6.564], [8.596, 8.468, 5.906], [5.762, 0.33, 11.251], [7.169, 5.807, 10.597], [9.773, 7.464, 6.462], [3.448, 8.718, 5.418], [9.188, 4.302, 8.592], [4.907, 10.289, 14.014], [3.411, 1.947, 7.077], [8.313, 4.936, 11.329], [0.634, 7.739, 5.573], [0.212, 1.924, 11.867], [2.069, 1.305, 7.735], [3.628, 0.057, 14.903], [2.083, 4.983, 15.923], [6.197, 7.518, 13.472], [0.729, 6.363, 11.175], [8.236, 3.418, 10.699], [2.666, 6.396, 6.37], [0.243, 10.16, 8.96], [8.969, 8.798, 10.406], [3.306, 3.329, 10.391], [1.25, 6.619, 12.7], [9.349, 5.873, 6.39], [5.662, 9.816, 10.038], [3.288, 0.217, 16.487], [0.777, 7.75, 10.32], [8.902, 1.745, 8.458], [3.127, 0.646, 10.22], [9.834, 4.478, 7.103], [4.498, 5.653, 10.673], [8.015, 7.285, 18.089], [0.101, 2.519, 10.337], [1.863, 9.152, 7.258], [10.144, 7.732, 8.039], [6.03, 9.548, 5.548], [9.42, 3.087, 6.298], [0.948, 4.583, 7.252], [9.185, 1.55, 6.858], [3.348, 5.159, 8.435], [5.777, 6.625, 10.526], [7.209, 9.273, 7.884], [2.166, 7.961, 6.144], [7.065, 0.93, 16.496], [10.243, 8.634, 9.408], [8.047, 4.763, 12.929], [1.078, 0.036, 7.62], [4.611, 9.432, 7.727], [5.838, 8.989, 8.682], [5.655, 7.423, 9.07], [9.803, 4.508, 15.22], [6.563, 6.684, 18.66], [1.654, 4.401, 24.53], [4.354, 1.068, 17.319], [7.745, 7.255, 16.466], [4.093, 0.892, 24.579], [1.78, 2.626, 20.415], [8.405, 7.863, 21.018], [1.69, 2.654, 22.573], [6.189, 2.47, 18.81], [1.653, 0.901, 24.526], [6.906, 7.895, 24.53], [10.374, 7.102, 16.04], [5.531, 4.395, 23.056], [0.283, 4.397, 23.054], [8.199, 6.144, 24.154], [9.515, 1.9, 16.728], [7.356, 2.5, 20.53], [4.761, 4.619, 17.548], [2.016, 6.482, 20.162], [4.018, 6.214, 19.518], [4.096, 4.394, 24.58], [5.531, 0.893, 23.057], [9.344, 0.897, 24.582], [4.779, 7.4, 17.015], [1.692, 9.645, 22.572], [7.793, 7.9, 13.502], [9.347, 4.396, 24.58], [9.918, 0.537, 11.959], [0.674, 7.858, 20.927], [9.662, 2.648, 22.764], [5.842, 6.256, 14.396], [0.204, 4.359, 18.101], [8.197, 9.644, 24.155], [9.667, 9.649, 22.766], [4.414, 2.644, 22.766], [7.414, 9.462, 20.405], [5.815, 7.872, 20.836], [6.941, 6.146, 22.571], [9.665, 6.146, 22.761], [5.724, 9.797, 19.046], [5.885, 5.916, 16.372], [2.976, 8.298, 19.951], [7.66, 2.686, 17.253], [8.196, 2.646, 24.157], [4.416, 9.643, 22.764], [6.942, 9.64, 22.573], [6.906, 4.398, 24.527], [1.655, 7.894, 24.524], [1.306, 8.361, 17.006], [1.692, 6.142, 22.568], [8.748, 9.511, 12.254], [0.352, 4.217, 20.74], [4.416, 6.143, 22.764], [0.28, 0.899, 23.056], [5.695, 1.143, 20.931], [10.184, 8.637, 13.565], [8.296, 4.495, 20.784], [1.519, 9.663, 20.448], [4.707, 8.01, 18.858], [9.347, 7.894, 24.576], [0.676, 0.942, 21.026], [0.283, 7.895, 23.052], [5.534, 7.893, 23.057], [2.947, 6.143, 24.152], [2.946, 2.645, 24.155], [4.096, 7.893, 24.58], [7.339, 6.313, 20.618], [2.947, 9.642, 24.154], [6.939, 2.644, 22.574], [6.903, 0.894, 24.527], [9.004, 8.46, 15.268], [4.729, 0.965, 19.233], [7.937, 2.51, 14.672], [2.663, 0.219, 11.836], [0.498, 5.284, 16.495], [8.323, 10.275, 14.435], [3.093, 9.338, 17.32], [1.383, 8.147, 13.532], [2.07, 8.227, 15.082], [1.837, 0.964, 16.338], [9.583, 4.446, 19.478], [0.945, 1.976, 18.736], [8.7, 2.965, 18.975], [7.263, 4.464, 16.652], [0.32, 0.864, 17.422], [8.25, 0.748, 20.486], [5.764, 4.405, 20.784], [5.432, 8.804, 14.134], [4.472, 4.364, 19.348], [1.4, 6.744, 18.215], [8.234, 8.783, 18.57], [3.161, 0.405, 20.071], [0.702, 9.729, 18.587], [3.607, 2.647, 19.38], [8.995, 3.696, 13.947], [2.72, 4.524, 20.392], [8.938, 6.158, 18.895]]}, "structure_after_r2SCAN": {"cell_angstrom": [10.5, 10.5, 30.0], "elements": "O O O Si O Si Si Si O O O O O O Si O Si Si O O O O O O Si O Si O O Si Si Si O Si O O O Si Si O O O O O O O O Si O O O Si O Si O O O O O O Si O Si O Si O Si O Si O Si O O O O O O O Hf O O O O O O Hf Hf Hf O Hf O Hf O O Hf O O O O O O O O O O Hf O O Hf O O O O Hf O Hf Hf O O O O Hf O Hf O O Hf O O O Hf Hf O O Hf Hf Hf Hf O Hf Hf O O Hf Nb O Ge Nb O O Ge O O Ge O O O Nb O O O Nb O O O O O Ge O O", "tags": "10100011111111100111100011000101010111110011101110101110000000100111000011211211212212221111122212121121122211221111222221211221111121222221222111111111111111111111111111", "positions_angstrom": [[5.8, 7.602, 11.859], [4.009, 0.845, 6.014], [5.998, 1.198, 14.071], [4.506, 9.771, 6.129], [3.148, 3.468, 6.482], [2.521, 4.906, 7.078], [3.248, 4.949, 10.031], [9.266, 2.956, 9.518], [7.117, 0.161, 11.942], [9.778, 5.738, 11.065], [10.294, 3.17, 12.908], [1.792, 1.675, 12.366], [1.823, 5.419, 10.563], [2.221, 9.219, 12.23], [7.4, 1.243, 14.886], [4.399, 2.02, 8.374], [7.486, 9.611, 6.321], [4.034, 2.045, 9.917], [10.224, 9.906, 16.273], [4.477, 0.16, 12.352], [5.438, 1.891, 10.722], [7.993, 0.663, 6.179], [10.472, 0.589, 6.564], [8.596, 8.468, 5.906], [5.771, 0.4, 11.198], [7.172, 5.819, 10.55], [9.773, 7.464, 6.462], [3.448, 8.718, 5.418], [9.188, 4.302, 8.592], [4.969, 10.494, 13.974], [3.411, 1.947, 7.077], [8.344, 4.993, 11.287], [0.634, 7.739, 5.573], [0.263, 2.049, 11.86], [2.069, 1.305, 7.735], [3.706, 0.293, 14.872], [2.118, 5.278, 15.981], [6.244, 7.7, 13.434], [0.741, 6.429, 11.176], [8.278, 3.446, 10.714], [2.666, 6.396, 6.37], [0.243, 10.16, 8.96], [8.97, 8.836, 10.39], [3.31, 3.378, 10.39], [1.197, 6.731, 12.712], [9.349, 5.873, 6.39], [5.65, 9.852, 10.014], [3.276, 0.558, 16.416], [0.802, 7.8, 10.302], [8.902, 1.745, 8.458], [3.12, 0.711, 10.208], [9.834, 4.478, 7.103], [4.503, 5.7, 10.689], [7.951, 7.722, 18.063], [0.158, 2.601, 10.306], [1.863, 9.152, 7.258], [10.144, 7.732, 8.039], [6.03, 9.548, 5.548], [9.42, 3.087, 6.298], [0.948, 4.583, 7.252], [9.185, 1.55, 6.858], [3.348, 5.159, 8.435], [5.793, 6.653, 10.532], [7.209, 9.273, 7.884], [2.166, 7.961, 6.144], [7.002, 1.239, 16.434], [10.242, 8.646, 9.402], [8.107, 4.916, 12.89], [1.078, 0.036, 7.62], [4.611, 9.432, 7.727], [5.838, 8.989, 8.682], [5.655, 7.423, 9.07], [9.884, 4.745, 15.17], [6.506, 7.091, 18.611], [1.52, 4.872, 24.471], [4.255, 1.497, 17.255], [7.744, 7.62, 16.44], [3.959, 1.363, 24.521], [1.647, 3.098, 20.338], [8.294, 8.346, 20.989], [1.555, 3.125, 22.514], [6.106, 2.867, 18.747], [1.519, 1.372, 24.468], [6.772, 8.366, 24.472], [10.408, 7.395, 15.95], [5.397, 4.866, 22.998], [0.148, 4.869, 22.996], [8.065, 6.615, 24.096], [9.452, 2.206, 16.727], [7.254, 2.949, 20.484], [4.731, 5.022, 17.512], [1.928, 6.952, 20.137], [3.902, 6.667, 19.417], [3.962, 4.865, 24.522], [5.396, 1.364, 22.999], [9.21, 1.368, 24.524], [4.792, 7.797, 16.924], [1.557, 10.117, 22.514], [7.835, 8.095, 13.451], [9.212, 4.867, 24.521], [9.932, 0.684, 11.907], [0.573, 8.328, 20.868], [9.528, 3.12, 22.706], [5.866, 6.47, 14.378], [0.154, 4.736, 18.106], [8.063, 10.115, 24.097], [9.533, 10.12, 22.708], [4.28, 3.115, 22.708], [7.278, 9.928, 20.361], [5.714, 8.322, 20.754], [6.807, 6.618, 22.512], [9.531, 6.617, 22.702], [5.596, 10.25, 18.981], [5.884, 6.266, 16.372], [2.891, 8.754, 19.912], [7.588, 3.011, 17.208], [8.062, 3.117, 24.098], [4.282, 10.114, 22.706], [6.808, 10.111, 22.515], [6.771, 4.869, 24.468], [1.521, 8.366, 24.465], [1.3, 8.703, 16.933], [1.558, 6.614, 22.509], [8.778, 9.652, 12.196], [0.22, 4.659, 20.695], [4.282, 6.615, 22.705], [0.146, 1.37, 22.998], [5.59, 1.594, 20.88], [10.227, 8.856, 13.511], [8.177, 4.944, 20.734], [1.434, 10.128, 20.395], [4.613, 8.449, 18.758], [9.213, 8.365, 24.518], [0.563, 1.409, 20.952], [0.149, 8.366, 22.993], [5.4, 8.364, 22.998], [2.813, 6.614, 24.094], [2.812, 3.116, 24.097], [3.962, 8.364, 24.522], [7.257, 6.78, 20.586], [2.813, 10.113, 24.096], [6.805, 3.115, 22.516], [6.769, 1.366, 24.468], [9.024, 8.727, 15.214], [4.623, 1.423, 19.178], [7.976, 2.748, 14.617], [2.679, 0.301, 11.83], [0.515, 5.592, 16.478], [8.329, 10.516, 14.396], [3.095, 9.692, 17.291], [1.394, 8.284, 13.498], [2.11, 8.476, 15.026], [1.803, 1.233, 16.183], [9.465, 4.899, 19.425], [0.963, 2.335, 18.616], [8.606, 3.404, 18.922], [7.273, 4.791, 16.589], [0.316, 1.199, 17.339], [8.144, 1.205, 20.45], [5.645, 4.856, 20.729], [5.504, 9.012, 14.074], [4.36, 4.82, 19.305], [1.337, 7.13, 18.169], [8.103, 9.229, 18.534], [3.076, 0.863, 20.048], [0.682, 10.103, 18.502], [3.491, 3.111, 19.319], [9.082, 3.896, 13.923], [2.614, 4.988, 20.364], [8.901, 6.618, 18.87]]}, "run_times": ["melt and quench of 2 cells with the learned potential PET-MAD, 64 runs (170 atoms): 2,487 to 5,472 s each on 4 vCPUs (AMD EPYC, Intel Xeon).", "r²SCAN relaxation, 128 runs (170 atoms): 121 to 1,749 s each on 16 vCPUs (AMD EPYC, Intel Xeon).", "HSE06 single point, 4 runs (170 atoms): 461 to 986 s each on 16 vCPUs (AMD EPYC, Intel Xeon)."]}